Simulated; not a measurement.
{"formula": "InAsS4", "space_group": "I-4", "property": "point defect", "of": {"defect": "Cr on In's site"}, "method": {"name": "HSE06 supercell at one k-point, with the atoms held where r²SCAN+rVV10 left them after a search in PBEsol, and corrected for its size", "program": "VASP 6.6.1, with our DFT code for the band gap and the permittivities, and pydefect 0.10.1 for the correction", "known_error": "Twelve levels of V to Ni in five semiconductors, none an oxide or halide, lay 0.2 eV too near the valence band on average and up to 0.75."}, "notes": ["Charges from +3 to −3 were calculated, in a supercell of 48 atoms whose images lie 11.4 Å apart. There, at one mean-value k-point, away from Γ, VASP relaxed 40 defect structures with PBEsol, and then, with r²SCAN+rVV10, the best at each charge that the defect held. A relaxation stops, often at its first step in the second functional, once it is predicted to gain under 4 meV more in the first or 8 meV in the second, and that gain is counted. One that runs out of steps may have up to 50 meV left. The size correction (after Kumagai and Oba) uses a static permittivity of 8.3 to 10.5 by axis.", "Only the nearest neighbours are listed, so longer bonds may be left out.", "The remaining notes are on the crystal's structure and ground state.", "The gap in r²SCAN+rVV10 is typically 20 to 30% too narrow, by our tests."], "caution": "Some of these results are doubtful; see the notes after them.", "values": {"host_band_gap_eV": 2.94, "stable_charges": [1, 0, -1], "transition_levels": [{"charges": "+1/0", "above_valence_band_eV": 0.5, "below_conduction_band_eV": 2.44}, {"charges": "0/-1", "above_valence_band_eV": 1.62, "below_conduction_band_eV": 1.32}]}, "structure": {"cell": {"a": 5.703, "c": 9.33}, "sites": [["In", "2a", 0, 0, 0], ["As", "2c", 0, 0.5, 0.25], ["S", "8g", 0.2063, 0.2518, 0.3744]], "relaxed_in": "r²SCAN+rVV10", "starting_structure": "a calculated one from the Alexandria database"}, "ground_state": {"method": "r²SCAN+rVV10", "program": "our DFT code", "energy_above_hull_meV_per_atom": 84, "magnetic_order": "none"}, "notes_on_the_results": {"notes": ["VASP then ran HSE06 on seven of the defect's structures and on the perfect cell, with the atoms held. Those are the states that were stable in r²SCAN or might become so, with any other spin that lay lowest in PBEsol but that neither of the two could hold, and the hybrid hasn't tested any other charge. The valence-band top is the perfect cell's highest level, moved by r²SCAN's step from its k-point to the true top, and the gap of 2.9 eV is HSE06's by our DFT code.", "As the Fermi level rises through the gap, the defect's charge goes from +1 to 0, then −1. (+1/0) lies 0.50 eV above the valence-band top and 2.44 eV below the conduction-band bottom. (0/−1) lies 1.62 eV above the valence-band top and 1.32 eV below the conduction-band bottom.", "Counting from the valence-band top, the study from r²SCAN+rVV10's energies, in the same gap, has (+2/+1) at 0.06 eV; (+1/0) at 0.93 eV; (0/−1) at 1.91 eV; (−1/−3) at 2.89 eV.", "At a charge of +1, with two unpaired electrons and 83% of the atoms' spin on one Cr, it has 4 S at 2.18 Å, where In had 4 S at 2.49 Å. At a charge of 0, with three unpaired electrons and 90% of the atoms' spin on one Cr, it has 4 S at 2.28 to 2.32 Å, where In had 4 S at 2.49 Å, and lies 0.3 Å off the site. At a charge of −1, with four unpaired electrons and 94% of the atoms' spin on one Cr, it has 4 S at 2.39 Å, where In had 4 S at 2.49 Å.", "In HSE06 some of the charge is in a band at a charge of +3, so that state is left out.", "At a charge of −3 at least one starting structure didn't settle, or rearranged the whole cell, and is left out. Where Cr has a partly filled d or f shell, its levels are less sure, since its structures and spins come from semilocal functionals, and a hybrid too can misplace such a shell.", "HSE06 often makes so wide a gap too narrow, by a few tenths of an eV or, in the widest, by over 2 eV, so levels may lie further from one edge or both than is given, and one just inside the true gap may be missed."]}, "run_times": {"this_property": ["Our DFT code, r²SCAN single point, 2 runs (6 atoms): 6 s (4×4×4 k-mesh) and 8 s (245 k-points) on 4 vCPUs.", "Our DFT code, r²SCAN single point with band energies, 2 runs (6 atoms, 4×4×4 k-mesh): 6 s (bands at 18 k-points) and 12 s (bands at 81 k-points) on 4 vCPUs (Intel Xeon 6975P-C).", "Our DFT code, HSE06 single point with band energies (6 atoms, 4×4×4 k-mesh, bands at 2 k-points): 19 s on 16 vCPUs (AMD EPYC).", "Our DFT code, r²SCAN single point with band energies (6 atoms, 5×5×5 k-mesh, bands at 4 k-points): 7 s on 4 vCPUs (AMD EPYC).", "Our DFT code, r²SCAN DFPT Γ-point phonons, permittivity and Born charges with their ground state (6 atoms, 5×5×5 k-mesh, further k-points of its own for the field's response): 26 s on 4 vCPUs (Intel Xeon 6975P-C).", "pydefect, finite-size charge corrections, 51 runs: 2 to 4 s each on 4 vCPUs, summing to 2.1 min.", "Its runs, timed or not, include those on the perfect crystal, and the semilocal search for the defect's structures."]}}